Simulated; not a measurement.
{"formula": "MgTiRhPd", "space_group": "F-43m", "property": "orbital make-up of the electronic states", "method": {"name": "r²SCAN, with Löwdin's projections of the states", "program": "our DFT code", "known_error": "In our tests on 61 crystals, our DFT code and VASP agreed within 0.05 eV on a centre and 1 point on a share nine times in ten, but another choice of orbitals often changes a share by 10 to 60% of itself, and typically moves a centre by 0.1 eV, or by 0.3 for an early metal's d and 0.7 for a metal's p."}, "notes": ["Our DFT code projects the states on free atoms' orbitals, made orthogonal by Löwdin's method, and our own script averages over energy, so counts and shares are approximate.", "A shell's centre is the mean energy of the middle 80% of its filled states, over all its element's atoms, and its marks are the means around their 10% and 90% points. Its count includes its share of the bonds, so a formally empty shell has one too.", "Energies are from the Fermi level, and states are counted down to −12 eV, or −17 for Ti 3d. A shell may have gaps between its marks, so its centre is a mean and needn't be a level. Weight in a distant band can pull a mark far out, and the centre too.", "Densities of states are of both spins, and are converged to about 5%, except beside narrow peaks and in dips. Those at the Fermi level are averaged over about 0.1 eV, so beside a steep edge they take in its tail.", "The rest of the states lies in shells that aren't named, such as most elements' outer s, or in no orbital, as between the atoms. Most metals' empty p shells aren't projected on, so their neighbours' counts and shares take in part of that weight."], "structure": {"cell": {"a": 6.221}, "sites": [["Mg", "4a", 0, 0, 0], ["Ti", "4b", 0.5, 0.5, 0.5], ["Rh", "4c", 0.25, 0.25, 0.25], ["Pd", "4d", 0.75, 0.75, 0.75]], "relaxed_in": "r²SCAN", "starting_structure": "a calculated one from the Alexandria database"}, "values": {"filled_shells": {"Ti 3d": {"electrons_per_atom": 2.8, "centre_eV": -2.53, "lower_mark_eV": -4.8, "upper_mark_eV": -0.3}, "Rh 4d": {"electrons_per_atom": 8.6, "centre_eV": -2.93, "lower_mark_eV": -4.6, "upper_mark_eV": -1.8}, "Pd 4d": {"electrons_per_atom": 9.4, "centre_eV": -4.02, "lower_mark_eV": -5.0, "upper_mark_eV": -2.3}}, "states_at_the_fermi_level_per_eV_per_atom": 0.7, "mean_states_per_eV_per_atom_in_ranges_from_the_fermi_level": {"−1.5 to 0 eV": 0.41, "−0.3 to 0 eV": 0.72, "0 to 0.3 eV": 0.69, "0 to 1.5 eV": 1.15}, "shares_at_the_fermi_level_percent": {"Ti 3d": 40, "Rh 4d": 18, "Pd 4d": 14, "the rest": 27}, "states_at_the_fermi_level_per_eV_per_atom_of_its_element": {"Ti 3d": 1.14, "Rh 4d": 0.52, "Pd 4d": 0.4}}, "ground_state": {"method": "r²SCAN", "program": "our DFT code", "energy_above_hull_meV_per_atom": 81, "magnetic_order": "none"}, "notes_on_the_results": {"notes": ["Within 1.5 eV of the Fermi level the density of states, per eV and atom and averaged over about 0.1 eV, is highest (2.56) at +1.35 eV. Within 1.5 eV of the Fermi level it is lowest (0.19) at −0.50 eV."]}, "run_times": {"this_property": ["Our DFT code, r²SCAN single point with density of states (4 atoms, 10×10×10 k-mesh, 18×18×18 k-mesh for the density of states): 16 s on 4 vCPUs (AMD EPYC)."]}}